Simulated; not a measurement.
{"formula": "BaSrTi2N4", "space_group": "P4mm", "property": "lattice thermal conductivity", "of": {"temperature_K": 600}, "method": {"name": "the phonons' Boltzmann equation with three-phonon, four-phonon and isotope scattering, and wave-like tunnelling between branches, on forces from r²SCAN", "program": "The DFT code, phono3py 4.13 and FourPhonon 1.3, with our own scripts for the force constants", "known_error": "In our test of r²SCAN near 300 K on 44 crystals that are bonded in three dimensions, it lay typically 13% above single crystals' measured values and 50% above polycrystals', and one in ten was off by a factor of 2."}, "notes": ["Ba and Sr are ordered here on sites with like surroundings, over which a real sample may mix them at random. The conductivity is the ordered model's. Scattering by disorder is left out, so the disordered alloy's may be several times lower, above all where it mixes unlike masses.", "The conductivity is a mean over directions, for the perfect lattice as it is at 0 K, whether or not that survives to this temperature.", "The force constants were fitted to the forces in 140 randomly displaced supercells, with Born charges found by perturbation theory with r²SCAN.", "The strongest bonds set the cubic forces' share, which says little of a loosely held atom.", "The carriers' medians are weighted by the heat that each mode carries, and that of the free path needn't be the product of the other two. These medians follow whichever modes still carry the heat, so more scattering can raise them.", "Branches are counted from the lowest at each wavevector.", "The phonons' mesh has 1,183 wavevectors, and a listed mode's share of the heat is that of all its equivalent wavevectors together. The modes nearest Γ also stand for the longer waves that the mesh misses, so their shares, and those of the lowest frequencies, depend on the mesh.", "Tunnelling between branches is in the conductivity, and is left out of the shares of the heat and of the medians.", "An element's sites are numbered in the order in which the structure lists them.", "Wavevectors q are in the reciprocal axes of the conventional cell.", "The remaining notes are on the crystal's structure and ground state.", "The gap in r²SCAN is typically 20 to 30% too narrow, by our tests."], "values": {"conductivity_W_per_m_K": 3.8, "conductivity_by_axis_W_per_m_K": {"a": 4.4, "b": 4.4, "c": 2.6}, "isotopically_pure_conductivity_W_per_m_K": 3.8, "conductivity_in_100_nm_grains_W_per_m_K": 3.1, "conductivity_by_axis_within_one_100_nm_grain_W_per_m_K": {"a": 3.7, "b": 3.7, "c": 2.0}, "frequency_below_which_heat_is_carried_in_100_nm_grains_cm-1": {"50%": 105, "90%": 532}, "percent_of_heat_by_the_lowest_three_branches_in_100_nm_grains": 46, "lattice_thermal_diffusivity_mm2_per_s": 1.5, "isochoric_heat_capacity_MJ_per_m3_K": 2.53, "heat_carriers": {"median_free_path_nm": 7.3, "median_speed_km_per_s": 2.9, "median_lifetime_ps": 3.1, "percent_of_heat_capacity_that_carries_half_the_heat": 2.7}, "frequency_below_which_heat_is_carried_cm-1": {"50%": 80, "90%": 509}, "percent_of_heat_by_frequency_cm-1": {"0 to 100": 58, "100 to 200": 12, "200 to 300": 4, "300 to 400": 8, "400 to 500": 8, "500 to 600": 7, "over 600": 4}, "percent_of_heat_by_branch": {"1": 26, "2": 16, "3": 14, "4": 2, "5": 5, "6": 2, "7 to 24": 35}, "modes_that_carry_the_most_heat": [{"branch": 1, "at": "q = (1/13, 0, 0)", "equivalent_wavevectors": 4, "frequency_cm-1": 20, "speed_km_per_s": 3.1, "lifetime_ps": 71, "percent_of_heat": 4.5}, {"branch": 3, "at": "q = (1/13, 0, 0)", "equivalent_wavevectors": 4, "frequency_cm-1": 39, "speed_km_per_s": 5.7, "lifetime_ps": 16, "percent_of_heat": 3.4}, {"branch": 3, "at": "q = (1/13, 0, 1/7)", "equivalent_wavevectors": 8, "frequency_cm-1": 49, "speed_km_per_s": 5.4, "lifetime_ps": 8.8, "percent_of_heat": 2.7}, {"branch": 2, "at": "q = (1/13, 0, 1/7)", "equivalent_wavevectors": 8, "frequency_cm-1": 36, "speed_km_per_s": 4.0, "lifetime_ps": 11, "percent_of_heat": 1.9}, {"branch": 1, "at": "q = (1/13, 1/13, 1/7)", "equivalent_wavevectors": 8, "frequency_cm-1": 26, "speed_km_per_s": 2.6, "lifetime_ps": 29, "percent_of_heat": 1.9}, {"branch": 2, "at": "q = (1/13, 0, 0)", "equivalent_wavevectors": 4, "frequency_cm-1": 31, "speed_km_per_s": 4.4, "lifetime_ps": 14, "percent_of_heat": 1.8}, {"branch": 1, "at": "q = (0, 0, 1/7)", "equivalent_wavevectors": 2, "frequency_cm-1": 17, "speed_km_per_s": 2.9, "lifetime_ps": 72, "percent_of_heat": 1.7}, {"branch": 2, "at": "q = (0, 0, 1/7)", "equivalent_wavevectors": 2, "frequency_cm-1": 17, "speed_km_per_s": 2.9, "lifetime_ps": 72, "percent_of_heat": 1.7}], "heat_capacity_weighted_anharmonic_linewidth_percent_of_frequency": 4.0, "cubic_forces_at_classical_thermal_displacements_percent_of_harmonic": 19, "four_phonon_percent_of_heat_carrying_phonons_scattering": 13, "tunnelling_percent_of_conductivity": 10}, "structure": {"cell": {"a": 3.935, "c": 7.887}, "sites": [["Ba", "1a", 0, 0, 0], ["Sr", "1b", 0.5, 0.5, 0.3329], ["Ti", "1a", 0, 0, 0.5777], ["Ti", "1b", 0.5, 0.5, 0.743], ["N", "1a", 0, 0, 0.3464], ["N", "1b", 0.5, 0.5, 0.973], ["N", "2c", 0.5, 0, 0.6579]], "relaxed_in": "r²SCAN", "starting_structure": "a calculated one from the Open Quantum Materials Database"}, "ground_state": {"method": "r²SCAN", "program": "dft", "energy_above_hull_meV_per_atom": 14, "magnetic_order": "none"}, "notes_on_the_results": {"notes": ["The conductivity would be 15% higher without four-phonon scattering, and 1% lower in the relaxation-time approximation.", "Our own correction for the longest sound waves, which phono3py's mesh samples poorly, gives 9% of the conductivity.", "The grains' walls are taken to scatter every phonon. The conductivity in grains includes 0.38 W/(m K) of tunnelling, which was calculated again with the walls' scattering added to the modes' widths. The values by axis within one grain include tunnelling.", "Tunnelling isn't calculated again for the mean values without four-phonon scattering and with one isotope of each element, but is held at 0.38 W/(m K).", "By the fitted force constants, the lowest optical mode at Γ is 95 cm⁻¹, moving the atoms mostly perpendicular to c, with 52% of its kinetic energy on Sr and 43% on Ba; and the lowest mode of the waves that double the cell, at Z, is 53 cm⁻¹, moving the atoms mostly perpendicular to c, with 63% of its kinetic energy on Ba, 23% on Ti (15% on Ti2) and 14% on N. A mode can be low because its atoms are heavy, so these shares needn't show which atom is held most loosely.", "A separate calculation of its harmonic spectrum, by frozen waves, found no imaginary mode at its own wavevectors."]}, "run_times": {"this_property": ["Drawing of randomly displaced supercells: 2 s on 4 vCPUs (AMD EPYC).", "r²SCAN single point, 128 runs: from 9 s (24 atoms, 12 k-points) to 30 s (40 atoms, 10 k-points) on 4 vCPUs (AMD EPYC), summing to 39 min.", "r²SCAN single point, 16 runs: from 8 s (24 atoms, 36 k-points) to 18 s (40 atoms, 3×3×3 k-mesh) on 16 vCPUs (AMD EPYC), summing to 2.9 min.", "r²SCAN DFPT permittivity and Born charges with their ground state (8 atoms, 192 k-points, further k-points of its own for the field's response): 20 s on 16 vCPUs (AMD EPYC).", "phono3py and FourPhonon, phonon Boltzmann transport with three-phonon scattering and randomly sampled four-phonon processes, after a fit of force constants to given forces (8 atoms, 1,183 three-phonon q-points): 2.0 min on 16 vCPUs (AMD EPYC).", "Together these used 4.0 vCPU-hours."]}}